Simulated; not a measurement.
{"formula": "La2Au4SnGe3", "space_group": "P-4m2", "property": "Bader charges", "method": {"name": "r²SCAN, with Bader's analysis of the density", "program": "our DFT code", "known_error": "In our tests on over 100 crystals, our DFT code's and VASP's mean charges of an element differed by 0.01 e in the median, and by about 0.3 e at most, in perchlorates, where our DFT code's match a calculation with all the electrons."}, "notes": ["Sites are numbered by element in the order of the structure's list, and are given only where an element's atoms differ by 0.05 e or more.", "A Bader charge is not an oxidation state: in a salt it's usually smaller, and in an alloy it also counts how the atoms share the space.", "Our own script averages the atoms' charges, and gives any maximum of the density on a bond between two like atoms of a non-metal or metalloid to those atoms.", "Electrons between the atoms, as in an electride, count as an atom's unless the density has a maximum there.", "The values leave out spin–orbit coupling."], "structure": {"cell": {"a": 4.463, "c": 10.995}, "sites": [["La", "2g", 0, 0.5, 0.2327], ["Au", "1a", 0, 0, 0], ["Au", "1b", 0.5, 0.5, 0], ["Au", "2g", 0, 0.5, 0.6448], ["Sn", "1c", 0.5, 0.5, 0.5], ["Ge", "1d", 0, 0, 0.5], ["Ge", "2g", 0, 0.5, 0.8719]], "relaxed_in": "r²SCAN", "starting_structure": "a calculated one from the Alexandria database"}, "values": {"mean_charges_e": {"La": 1.65, "Au": -0.93, "Sn": 0.37, "Ge": 0.01}, "charges_of_unlike_sites_e": {"Au1": -0.76, "Au2": -0.76, "Au3": -1.1}, "mean_basin_volumes_Å3": {"La": 22.8, "Au": 24.1, "Sn": 21.7, "Ge": 18.4}}, "ground_state": {"method": "r²SCAN", "program": "our DFT code", "energy_above_hull_meV_per_atom": 7, "magnetic_order": "none"}, "run_times": {"this_property": ["Our DFT code, r²SCAN single point with Bader charges (10 atoms, 384 k-points): 43 s on 4 vCPUs (AMD EPYC)."]}}